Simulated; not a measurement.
{"formula": "K2Zn(CN)4", "space_group": "Fd-3m", "property": "relaxed structure and ground state", "method": {"name": "vdW-DF-cx", "program": "VASP 6.6.1", "in_general": "The crystal is relaxed with density functional theory in VASP, a plane-wave PAW code, using vdW-DF-cx, a nonlocal van der Waals functional, with spin. DFT starts from a learned potential's guess (PET-MAD or PET-OMat) where that lies near the starting structure, and from the starting structure too where the guess goes far. A few collinear magnetic orders are tried wherever a moment survives, and the relaxation keeps the starting symmetry unless such an order lowers it. All this is at 0 K, for perfectly ordered crystals, without zero-point energy, spin–orbit coupling or a Hubbard U. VASP gives the energies, forces and stresses, and our own optimiser moves the atoms and the cell, with the stress corrected for the finite cutoff."}, "values": {"volume_Å3_per_atom": 22.47, "density_g_per_cm3": 1.66, "formation_energy_eV_per_atom": -0.142, "band_gap_eV": 6.05, "least_direct_gap_eV": 6.13, "magnetic_order": "none"}, "structure": {"origin_choice": 2, "cell": {"a": 12.552}, "sites": [["K", "16c", 0, 0, 0], ["Zn", "8b", 0.375, 0.375, 0.375], ["C", "32e", 0.2833, 0.2833, 0.2833], ["N", "32e", 0.2294, 0.2294, 0.2294]], "relaxed_in": "vdW-DF-cx", "starting_structure": "a calculated one from the Materials Project", "before_relaxation": {"space_group": "Fd-3m", "origin_choice": 2, "cell": {"a": 12.698}, "sites": [["K", "16c", 0, 0, 0], ["Zn", "8b", 0.375, 0.375, 0.375], ["C", "32e", 0.2835, 0.2835, 0.2835], ["N", "32e", 0.2301, 0.2301, 0.2301]]}}, "notes_on_the_results": {"notes": ["Relaxed K₂Zn(CN)₄: space group Fd-3m, 22 atoms in the primitive cell, 22.47 Å³ per atom, 1.66 g/cm³", "Neighbours: K has 6 N at 2.90 Å [KN₆ octahedron, angles 79 to 101°]. Zn has 4 C at 1.99 Å [ZnC₄ tetrahedron]. C has 1 N at 1.17 Å and 1 Zn at 1.99 Å (N–C–Zn 180°). N has 1 C at 1.17 Å and 3 K at 2.90 Å.", "Formation energy: −0.142 eV per atom, from bcc K (space group Im-3m), hcp Zn (space group P6_3/mmc), graphite (space group P6_3/mmc) and N₂ molecules.", "Magnetism: no moments survive from a start with parallel spins.", "Band gap (vdW-DF-cx): 6.05 eV, indirect, from X to Γ. The least direct gap is 6.13 eV, at X."]}, "run_times": {"this_calculation": ["The learned potential PET-MAD, first guess at the structure, which DFT may not use (22 atoms): 9 s on 4 vCPUs (AMD EPYC).", "VASP, vdW-DF-cx single point, 2 runs (22 atoms): 44 s (2×2×2 k-mesh, spin-polarised, light settings) and 89 s (4×4×4 k-mesh) on 32 vCPUs (AMD EPYC).", "The learned potential PET-OMat, finite-difference Hessian to precondition DFT's relaxation (22 atoms): 13 s on 4 vCPUs (AMD EPYC).", "VASP, vdW-DF-cx relaxation (22 atoms, 2×2×2 k-mesh, 4 steps): 2.7 min on 32 vCPUs (AMD EPYC).", "VASP, vdW-DF-cx single point with band energies (22 atoms, 3×3×3 k-mesh, bands at 51 k-points): 2.6 min on 32 vCPUs (AMD EPYC).", "Together these used 4.0 vCPU-hours."]}}